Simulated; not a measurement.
{"formula": "CsHgScBr6", "space_group": "P312", "property": "electric field gradients and quadrupole couplings", "method": {"name": "r²SCAN+rVV10", "program": "dft", "known_error": "These runs use's own PAW data, which differ from the ground state's."}, "notes": ["The gradients are for atoms at rest. Vzz is the tensor's principal value of largest size. A coupling is the size of eQVzz/h, for the isotope's tabulated quadrupole moment Q (Stone, IAEA, INDC(NDS)-0833, 2021).", "Spin–orbit coupling is left out, which can move the gradients at and beside Hg. In our tests it moved some heavy elements' by next to nothing, and Bi's in Bi₂Se₃ by over half.", "We haven't compared a gradient at Hg with measurement, so the known error doesn't cover it.", "The remaining notes are on the crystal's structure and ground state.", "The gap of a halide in r²SCAN+rVV10 is typically 25 to 35% too narrow, by our tests."], "structure": {"cell": {"a": 7.048, "c": 8.013}, "sites": [["Cs", "1a", 0, 0, 0], ["Hg", "1d", "1/3", "2/3", 0.5], ["Sc", "1f", "2/3", "1/3", 0.5], ["Br", "6l", 0.377, 0.0168, 0.304]], "relaxed_in": "r²SCAN+rVV10", "starting_structure": "a calculated one from the Alexandria database"}, "values": {"sites": {"Cs": {"Vzz_1e21_V_per_m2": -5.17, "asymmetry": 0.0, "isotope": "133Cs", "quadrupole_coupling_size_MHz": 0.429, "highest_NQR_line_MHz": 0.092}, "Hg": {"Vzz_1e21_V_per_m2": 0.84, "asymmetry": 0.0, "Vzz_axis": "along c", "isotope": "201Hg", "quadrupole_coupling_size_MHz": 7.84, "highest_NQR_line_MHz": 3.92}, "Sc": {"Vzz_1e21_V_per_m2": -0.38, "asymmetry": 0.0, "isotope": "45Sc", "quadrupole_coupling_size_MHz": 2.02, "highest_NQR_line_MHz": 0.432}, "Br": {"Vzz_1e21_V_per_m2": -15.4, "asymmetry": 0.57, "isotope": "79Br", "quadrupole_coupling_size_MHz": 115, "highest_NQR_line_MHz": 60.5}}}, "ground_state": {"method": "r²SCAN+rVV10", "program": "dft", "energy_above_hull_meV_per_atom": 71, "magnetic_order": "none"}, "run_times": {"this_property": ["r²SCAN+rVV10 single point with electric field gradients (9 atoms, 150 k-points): 22 s on 4 vCPUs (Intel Xeon)."]}}